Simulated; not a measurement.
{"formula": "Pb5Zr3Ti2O15", "space_group": "Cmm2", "property": "elastic stiffness", "method": {"name": "r²SCAN, from the stresses under small strains with the atoms relaxed, at 0 K", "program": "dft", "known_error": "In our tests of r²SCAN on semiconductors and insulators without moments, the bulk modulus was typically 6% from the measured one (167 crystals), and the shear modulus 4%, mostly too high (57)."}, "notes": ["The values leave out spin–orbit coupling.", "The remaining notes are on the crystal's structure and ground state.", "The gap in r²SCAN is typically 20 to 30% too narrow, by our tests."], "caution": "Some of these results are doubtful; see the notes after them.", "values": {"bulk_modulus_GPa": null, "shear_modulus_GPa": null, "young_modulus_GPa": null, "poisson_ratio": null, "elastically_stable": null, "elastic_constants_GPa": null, "density_g_per_cm3": 7.83}, "structure": {"cell": {"a": 5.692, "b": 28.484, "c": 4.302}, "sites": [["Pb", "2a", 0, 0, 0], ["Pb", "4e", 0, 0.2032, 0.0131], ["Pb", "4e", 0, 0.3966, 0.0047], ["Zr", "2b", 0, 0.5, 0.5668], ["Zr", "4e", 0, 0.1037, 0.5698], ["Ti", "4e", 0, 0.2977, 0.5634], ["O", "2b", 0, 0.5, 0.1096], ["O", "4c", 0.25, 0.25, 0.6586], ["O", "4e", 0, 0.1043, 0.1116], ["O", "4e", 0, 0.2967, 0.1571], ["O", "8f", 0.2369, 0.3457, 0.6532], ["O", "8f", 0.2477, 0.0516, 0.6505]], "relaxed_in": "r²SCAN", "starting_structure": "a calculated one from the Alexandria database"}, "ground_state": {"method": "r²SCAN", "program": "dft", "energy_above_hull_meV_per_atom": 31, "magnetic_order": "none"}, "notes_on_the_results": {"notes": ["A strain of about 1% moves atoms by up to 0.30 Å, too far for the stresses to be taken as linear in it, so there are no reliable elastic constants. The crystal is very soft along that motion, or unstable. Atoms of the site Pb1, counting that element's sites in the structure's order, move furthest, one of them roughly along a, under the strain ε₂ = +1%, ε₅ = +1.5% (x along a and y in the plane of a and b).", "A linear fit to the stresses all the same gives, in GPa, C₁₁ = 238, C₁₂ = 70.6, C₁₃ = 86.6, C₂₂ = 243, C₂₃ = 89.1, C₃₃ = 102, C₄₄ = 15.9, C₅₅ = 21.3, C₆₆ = 68.2 (atoms relaxed under strains of about 1%, x along a and y in the plane of a and b). Hill's mean of those gives a bulk modulus of 110 GPa and a shear modulus of 35.6 GPa. These numbers may be far off, and don't count as results."]}, "run_times": {"this_property": ["r²SCAN relaxation in a fixed cell for the elastic constants, 6 runs (25 atoms, 50 k-points): from 66 s to 90 s (both of those: 9 steps) on 16 vCPUs (AMD EPYC), summing to 7.4 min."]}}